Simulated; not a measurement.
{"material": "amorphous B₂Hf₂O₇ on GaN", "family": "amorphous insulators on GaN and silicon carbide", "design": {"channel": "GaN", "host": "Hf", "guest": "B", "share": 0.5, "nitrogen": 0}, "what": "one cell of amorphous B₂Hf₂O₇", "formula": "Hf20B20O70", "method": "Quenched from the melt with the learned potential PET-MAD, which also gave the vibrations, and relaxed with its cell in r²SCAN (our DFT code). The gap with vibrations is from one snapshot, so its difference from the gap at rest is noisy. A gap is at Γ. It passes over one filled level for every 20 anions, and up to as many empty ones that are spread over fewer than ten atoms. The optical permittivity is from r²SCAN in VASP.", "check_against_measurements": {"summary": "Barriers for holes were compared with 18 photoemission values from three groups, mostly of simple oxides on GaN. A change of insulator within one group's values was 0.63 eV off, against 1.03 eV for predicting no change, but among the metal oxides alone it was hardly better than predicting no change. Barriers for electrons failed the same check (1.6 eV off, no better than no change), and oxynitrides, the interface's own dipole and the other properties are unchecked.", "properties": {"barrier for holes": {"bar": "missed, with an error in a change of 0.63 eV, where 0.5 was allowed and predicting no change gives 1.03", "least_change_taken_as_resolved": "0.65 eV"}}, "failed": {"barrier for electrons": "an error in a change of 1.63 eV, against a bar of 0.50 and 1.60 for predicting no change"}}, "known_limit": "Against 12 measured cases on GaN and SiC, ten of this method's conduction edges were within about 0.8 eV, as often high as low. MgO's was about 3 eV too low, and that of an oxide of Al and Ti 1.5 eV too high. So a change in the barrier for electrons between insulators was no better than predicting none.", "caveats": ["By our own rule, a cell is partly crystallised if its cations' strongest Bragg peak is over half a perfect crystal's. Glassy ones have 0.15 to 0.4 of it, and some lie between.", "The hybrid's gaps of these glasses can miss those of real films by about 2 eV either way. Silica's is 9.9 eV against a measured 8.9 (Afanas'ev and Stesmans, 2000), and MgO's barriers on GaN are 2.3 eV for holes and 0.1 for electrons, against a measured 1.2 and 2.8 (Supardan and colleagues, 2019)."], "quench_ps": 14.1, "partly_crystallised": false, "density_g_cm3": 6.034, "optical_permittivity_zz": 3.243, "gap_ev": {"r2scan": 4.918, "hse06": 6.073, "dielectric_dependent_pbe0": 7.418, "dielectric_dependent_pbe0_with_vibrations": 7.029}, "cations": {"B": {"anions_around": 3.15, "median_bond_angstrom": 1.38}, "Hf": {"anions_around": 6.35, "median_bond_angstrom": 2.129}}, "largest_force_left_ev_angstrom": 0.046, "structure_from_learned_potential": {"lattice_angstrom": [[11.222, 0.0, 0.0], [0.0, 11.222, 0.0], [0.0, 0.0, 11.222]], "sites_fractional": [["Hf", 0.2957, 0.7771, 0.7871], ["O", 0.3607, 0.5959, 0.8375], ["O", 0.82, 0.0191, 0.3617], ["Hf", 0.6996, 0.6494, 0.3785], ["B", 0.0622, 0.5058, 0.4151], ["Hf", 0.8427, 0.8899, 0.9327], ["O", 0.0802, 0.6642, 0.1284], ["B", 0.9197, 0.4802, 0.9092], ["B", 0.1, 0.7304, 0.0186], ["O", 0.3124, 0.2337, 0.1746], ["B", 0.0066, 0.2826, 0.4614], ["O", 0.2171, 0.4444, 0.7898], ["O", 0.4186, 0.1435, 0.5701], ["B", 0.1263, 0.8842, 0.2926], ["B", 0.285, 0.7902, 0.399], ["B", 0.6714, 0.3818, 0.5267], ["O", 0.8971, 0.0564, 0.0109], ["O", 0.3976, 0.411, 0.3314], ["B", 0.2785, 0.0719, 0.7585], ["O", 0.5262, 0.1974, 0.9731], ["O", 0.7805, 0.7759, 0.4746], ["O", 0.9425, 0.5309, 0.4424], ["O", 0.5822, 0.7584, 0.2917], ["Hf", 0.6452, 0.2785, 0.0714], ["O", 0.0891, 0.3669, 0.4151], ["O", 0.0462, 0.9396, 0.3614], ["B", 0.7108, 0.7057, 0.8416], ["O", 0.2998, 0.9607, 0.7087], ["O", 0.398, 0.4489, 0.5892], ["O", 0.1717, 0.1233, 0.7457], ["O", 0.7442, 0.4714, 0.4662], ["O", 0.5638, 0.9196, 0.4721], ["O", 0.3873, 0.4037, 0.9135], ["O", 0.7607, 0.7122, 0.955], ["Hf", 0.523, 0.5389, 0.9284], ["Hf", 0.4227, 0.9688, 0.5765], ["O", 0.9432, 0.2035, 0.7594], ["O", 0.491, 0.633, 0.0655], ["O", 0.9767, 0.2451, 0.009], ["O", 0.41, 0.0826, 0.2996], ["B", 0.3378, 0.1739, 0.2817], ["O", 0.2809, 0.2323, 0.3773], ["O", 0.1495, 0.5609, 0.4858], ["O", 0.7576, 0.7901, 0.7644], ["Hf", 0.4174, 0.6246, 0.5652], ["Hf", 0.7917, 0.2819, 0.7726], ["O", 0.0677, 0.5438, 0.6815], ["O", 0.5913, 0.6595, 0.5382], ["Hf", 0.334, 0.1936, 0.9889], ["O", 0.8106, 0.6262, 0.2474], ["B", 0.0843, 0.2939, 0.0438], ["O", 0.3904, 0.8345, 0.1946], ["O", 0.8457, 0.4428, 0.8235], ["B", 0.5146, 0.4219, 0.2863], ["O", 0.6801, 0.9569, 0.941], ["O", 0.0037, 0.9073, 0.6168], ["Hf", 0.6701, 0.8221, 0.5976], ["O", 0.8031, 0.192, 0.1459], ["O", 0.0916, 0.5292, 0.2887], ["O", 0.63, 0.0044, 0.1967], ["O", 0.2001, 0.0525, 0.9779], ["O", 0.4143, 0.0381, 0.0515], ["O", 0.1819, 0.7787, 0.3377], ["B", 0.1057, 0.4942, 0.7859], ["O", 0.127, 0.817, 0.7643], ["O", 0.887, 0.5066, 0.0228], ["O", 0.4027, 0.8723, 0.903], ["O", 0.1567, 0.9187, 0.1819], ["O", 0.5588, 0.5362, 0.3008], ["B", 0.0388, 0.8904, 0.7294], ["Hf", 0.8009, 0.0116, 0.1933], ["Hf", 0.2205, 0.3787, 0.2739], ["Hf", 0.51, 0.9327, 0.2966], ["O", 0.8957, 0.3289, 0.4892], ["O", 0.1692, 0.2728, 0.9593], ["B", 0.8621, 0.1825, 0.03], ["Hf", 0.2861, 0.9131, 0.0567], ["O", 0.1039, 0.3438, 0.1496], ["B", 0.1512, 0.5993, 0.2074], ["O", 0.2117, 0.7576, 0.9805], ["B", 0.1523, 0.5868, 0.6034], ["O", 0.7767, 0.2304, 0.9476], ["O", 0.3264, 0.8955, 0.4414], ["O", 0.4311, 0.7815, 0.6574], ["B", 0.3164, 0.4789, 0.8476], ["Hf", 0.9437, 0.0084, 0.4848], ["O", 0.2682, 0.5669, 0.194], ["B", 0.6737, 0.0424, 0.6881], ["O", 0.9789, 0.9558, 0.8216], ["O", 0.7577, 0.9953, 0.6138], ["O", 0.6185, 0.635, 0.8128], ["O", 0.3588, 0.6879, 0.4061], ["O", 0.3721, 0.1233, 0.8211], ["O", 0.8441, 0.8544, 0.1158], ["O", 0.5833, 0.3333, 0.4603], ["Hf", 0.439, 0.6619, 0.225], ["O", 0.6714, 0.138, 0.7585], ["O", 0.2473, 0.6542, 0.6401], ["O", 0.5695, 0.9672, 0.7054], ["Hf", 0.0507, 0.1217, 0.8739], ["Hf", 0.8748, 0.6644, 0.0937], ["B", 0.8651, 0.4444, 0.4672], ["O", 0.5625, 0.3373, 0.2172], ["O", 0.0414, 0.4934, 0.8874], ["O", 0.697, 0.3547, 0.6378], ["Hf", 0.4152, 0.3025, 0.4967], ["O", 0.6389, 0.428, 0.9901], ["O", 0.9939, 0.7575, 0.9702], ["O", 0.0249, 0.1667, 0.4765], ["Hf", 0.5243, 0.0189, 0.8977]]}, "structure_after_r2scan": {"lattice_angstrom": [[10.993, -0.112, -0.144], [-0.112, 10.773, 0.19], [-0.144, 0.19, 11.406]], "sites_fractional": [["Hf", 0.2958, 0.7782, 0.7901], ["O", 0.3635, 0.6016, 0.8468], ["O", 0.7557, 0.9883, 0.3506], ["Hf", 0.7136, 0.6555, 0.3863], ["B", 0.0649, 0.4856, 0.4197], ["Hf", 0.8461, 0.888, 0.9287], ["O", 0.0728, 0.6759, 0.1407], ["B", 0.9249, 0.4868, 0.9185], ["B", 0.0964, 0.7302, 0.0268], ["O", 0.3253, 0.2355, 0.1672], ["B", 0.9834, 0.2567, 0.4435], ["O", 0.2203, 0.446, 0.7897], ["O", 0.4031, 0.1401, 0.5713], ["B", 0.0934, 0.8765, 0.2716], ["B", 0.2614, 0.7843, 0.3946], ["B", 0.6684, 0.3854, 0.5418], ["O", 0.9129, 0.0556, 0.0074], ["O", 0.4064, 0.4171, 0.3251], ["B", 0.2834, 0.0784, 0.7523], ["O", 0.5402, 0.2056, 0.9668], ["O", 0.7843, 0.7887, 0.495], ["O", 0.9493, 0.5232, 0.4536], ["O", 0.6057, 0.7726, 0.2895], ["Hf", 0.6585, 0.2568, 0.0914], ["O", 0.0734, 0.3434, 0.4008], ["O", 0.9872, 0.912, 0.319], ["B", 0.7121, 0.6985, 0.8414], ["O", 0.3031, 0.9614, 0.7079], ["O", 0.3965, 0.4399, 0.589], ["O", 0.1736, 0.1289, 0.7383], ["O", 0.7456, 0.4759, 0.48], ["O", 0.5488, 0.9156, 0.4716], ["O", 0.3934, 0.4025, 0.9208], ["O", 0.754, 0.7, 0.9565], ["Hf", 0.5331, 0.5407, 0.9447], ["Hf", 0.4013, 0.9615, 0.5592], ["O", 0.9418, 0.2231, 0.7614], ["O", 0.4894, 0.6393, 0.0734], ["O", 0.9883, 0.2568, 0.9953], ["O", 0.4339, 0.0916, 0.3063], ["B", 0.3501, 0.1768, 0.2756], ["O", 0.281, 0.2285, 0.3637], ["O", 0.1615, 0.5243, 0.4981], ["O", 0.7624, 0.788, 0.766], ["Hf", 0.4085, 0.6205, 0.56], ["Hf", 0.7873, 0.2931, 0.7862], ["O", 0.0602, 0.5365, 0.6823], ["O", 0.587, 0.6542, 0.5316], ["Hf", 0.3479, 0.2042, 0.9851], ["O", 0.8263, 0.6279, 0.263], ["B", 0.0983, 0.3088, 0.028], ["O", 0.4072, 0.8543, 0.205], ["O", 0.8412, 0.4614, 0.835], ["B", 0.5285, 0.4229, 0.2862], ["O", 0.6827, 0.9513, 0.9296], ["O", 0.9968, 0.9041, 0.6112], ["Hf", 0.6475, 0.8136, 0.6113], ["O", 0.8452, 0.1971, 0.1512], ["O", 0.0957, 0.5309, 0.3014], ["O", 0.6544, 0.0507, 0.1608], ["O", 0.2044, 0.0532, 0.9743], ["O", 0.4258, 0.0408, 0.0467], ["O", 0.1582, 0.7581, 0.3211], ["B", 0.1049, 0.4928, 0.7881], ["O", 0.1225, 0.8126, 0.7644], ["O", 0.8998, 0.5007, 0.0331], ["O", 0.4026, 0.8728, 0.9054], ["O", 0.1512, 0.9262, 0.1805], ["O", 0.5764, 0.5413, 0.3014], ["B", 0.0341, 0.8891, 0.7246], ["Hf", 0.8334, 0.0096, 0.1948], ["Hf", 0.2211, 0.388, 0.2648], ["Hf", 0.5617, 0.9578, 0.29], ["O", 0.8826, 0.3128, 0.4891], ["O", 0.182, 0.2818, 0.9486], ["B", 0.8809, 0.1878, 0.0302], ["Hf", 0.2928, 0.9145, 0.06], ["O", 0.1188, 0.365, 0.1293], ["B", 0.1524, 0.6336, 0.2387], ["O", 0.2099, 0.7563, 0.9882], ["B", 0.1516, 0.5713, 0.6068], ["O", 0.78, 0.2287, 0.9575], ["O", 0.2702, 0.8903, 0.4507], ["O", 0.4371, 0.7779, 0.6547], ["B", 0.3197, 0.4807, 0.8526], ["Hf", 0.8909, 0.9654, 0.4815], ["O", 0.269, 0.5908, 0.2089], ["B", 0.6684, 0.045, 0.6829], ["O", 0.9765, 0.9593, 0.8105], ["O", 0.7504, 0.0016, 0.6055], ["O", 0.6144, 0.6294, 0.807], ["O", 0.3515, 0.6947, 0.4032], ["O", 0.3765, 0.1319, 0.8179], ["O", 0.8367, 0.8516, 0.1115], ["O", 0.5888, 0.3214, 0.4737], ["Hf", 0.4477, 0.6739, 0.2305], ["O", 0.6717, 0.1382, 0.7569], ["O", 0.2434, 0.6523, 0.6392], ["O", 0.5647, 0.9661, 0.6985], ["Hf", 0.0569, 0.1281, 0.867], ["Hf", 0.8728, 0.6589, 0.1027], ["B", 0.8642, 0.4367, 0.4755], ["O", 0.5786, 0.33, 0.2313], ["O", 0.0482, 0.4973, 0.8917], ["O", 0.6865, 0.3734, 0.6559], ["Hf", 0.4136, 0.2991, 0.4904], ["O", 0.643, 0.4272, 0.0199], ["O", 0.989, 0.754, 0.9708], ["O", 0.9794, 0.1324, 0.4413], ["Hf", 0.5288, 0.0256, 0.8914]]}, "run_times": ["r²SCAN and HSE06 on the channel's crystal in our DFT code (4 atoms): 11 s on 16 vCPUs (Intel Xeon).", "melt, quench and vibrations of the glass with PET-MAD, 6 runs (110 atoms): 899 to 1,088 s each on 4 vCPUs (Intel Xeon).", "r²SCAN relaxation of the glass in our DFT code, 6 runs (110 atoms): 247 to 1,365 s each on 16 vCPUs (AMD EPYC, Intel Xeon).", "levels of the glass in our DFT code, once with HSE06 and twice with dielectric-dependent PBE0, 6 runs (110 atoms): 320 to 625 s each on 16 vCPUs (AMD EPYC, Intel Xeon).", "melt and quench of the insulator on the channel with PET-MAD, 10 runs (298 atoms): 925 to 2,507 s each on 16 vCPUs (AMD EPYC, Intel Xeon).", "r²SCAN relaxation of the stack in our DFT code, 10 runs (388 atoms): 523 to 1,309 s each on 16 vCPUs (AMD EPYC, Intel Xeon)."]}